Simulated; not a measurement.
{"series": "Ions by the loss of Me from MoCpMe(CO)ₙ, in the gas", "what_changes": "the number of CO ligands, n", "about": "These values are gathered from the members' own records, and the series may have further members that aren't given here. A pair of members is compared in the methods that have both. The methods disagree on it if two put it in opposite orders, each by more than any stated margin, and it's otherwise too close to tell if one is within that margin. Signs are counted likewise. A percentage is null where the mean size is within the margin. Agreement between methods doesn't show that they're right.", "quantities": [{"quantity": "the threshold at 0 K of dissociative attachment, with the electron on what is lost, in eV", "methods_and_checks": ["A threshold is the least energy that an electron has to bring for the parts at rest, with no barrier or resonance calculated, and a negative one means that the step gives out energy. Single points in PySCF, in a triple-zeta basis with diffuse functions (quadruple zeta for CCSD(T)), on ωB97X-D3(BJ) structures, with a shared spin–orbit shift and, unless the value is vertical, zero-point energy. A member may never have been made. Each ion has the lowest form that any start reached. Other isomers weren't searched for, and may lie lower. Thresholds of attachment aren't checked against measurements."], "members": [{"member": "e⁻ + MoCpMe → MoCp + CH3⁻", "ωB97M-V": 2.98, "PBE0-D3(BJ)": 3.06, "r²SCAN-D4": 2.95, "B2GP-PLYP-D3(BJ)": 3.21, "CCSD(T)": 3.1}, {"member": "e⁻ + MoCpMe(CO) → MoCp(CO) + CH3⁻", "note": "The methods disagree on the spin of MoCpMe(CO): the singlet is lower in B2GP-PLYP-D3(BJ), by up to 0.05 eV. The relaxed MoCpMe(CO) is taken as the triplet in every method. The sextet of MoCp(CO) lies too close to its doublet to be sure of its spin. Its own record has more doubts.", "ωB97M-V": 2.42, "PBE0-D3(BJ)": 2.46, "r²SCAN-D4": 2.51, "B2GP-PLYP-D3(BJ)": 2.36, "CCSD(T)": 2.35}, {"member": "e⁻ + MoCpMe(CO)3 → MoCp(CO)3 + CH3⁻", "ωB97M-V": 1.88, "PBE0-D3(BJ)": 1.94, "r²SCAN-D4": 1.86, "B2GP-PLYP-D3(BJ)": 2.01}], "agreement": {"margin": 0.05, "all methods": {"on_each_member's_sign": {"agree": 3, "disagree": 0}, "on_each_pair's_order": {"agree": 3, "disagree": 0}}, "PBE0-D3(BJ) against ωB97M-V": {"on_each_member's_sign": {"agree": 3, "disagree": 0}, "on_each_pair's_order": {"agree": 3, "disagree": 0}, "mean_difference": 0.06, "mean_absolute_difference_as_percent_of_the_mean_size": 2.5, "mean_absolute_difference_in_changes_between_members_as_percent_of_their_mean_size": 3.6}, "r²SCAN-D4 against ωB97M-V": {"on_each_member's_sign": {"agree": 3, "disagree": 0}, "on_each_pair's_order": {"agree": 3, "disagree": 0}, "mean_difference": 0.0133, "mean_absolute_difference_as_percent_of_the_mean_size": 1.9, "mean_absolute_difference_in_changes_between_members_as_percent_of_their_mean_size": 10.9}, "B2GP-PLYP-D3(BJ) against ωB97M-V": {"on_each_member's_sign": {"agree": 3, "disagree": 0}, "on_each_pair's_order": {"agree": 3, "disagree": 0}, "mean_difference": 0.1, "mean_absolute_difference_as_percent_of_the_mean_size": 5.8, "mean_absolute_difference_in_changes_between_members_as_percent_of_their_mean_size": 26.4}, "CCSD(T) against ωB97M-V": {"on_each_member's_sign": {"agree": 2, "disagree": 0}, "on_each_pair's_order": {"agree": 1, "disagree": 0}, "mean_difference": 0.025, "mean_absolute_difference_as_percent_of_the_mean_size": 3.5, "mean_absolute_difference_in_changes_between_members_as_percent_of_their_mean_size": 33.9}}}, {"quantity": "the threshold at 0 K of dissociative ionisation, in eV", "methods_and_checks": ["A threshold is the least energy that an electron has to bring for the parts at rest, with no barrier or resonance calculated, and a negative one means that the step gives out energy. Single points in PySCF, in a triple-zeta basis with diffuse functions (quadruple zeta for CCSD(T)), on ωB97X-D3(BJ) structures, with a shared spin–orbit shift and, unless the value is vertical, zero-point energy. A member may never have been made. Each ion has the lowest form that any start reached. Other isomers weren't searched for, and may lie lower. The check that follows covers only the members that are marked as within it. On 16 measured thresholds of dissociative ionisation (of halomethanes, three hydrides and three carbonyls), ωB97M-V is off by a mean of 0.25 eV (2.1%), which passes the limit of 3% that was set beforehand, as do its trends."], "members": [{"member": "e⁻ + MoCpMe → MoCp⁺ + CH3 + 2 e⁻", "ωB97M-V": 8.78, "PBE0-D3(BJ)": 8.77, "r²SCAN-D4": 8.75, "B2GP-PLYP-D3(BJ)": 8.79, "CCSD(T)": 8.92}, {"member": "e⁻ + MoCpMe(CO) → MoCp(CO)⁺ + CH3 + 2 e⁻", "note": "The methods disagree on the spin of MoCpMe(CO): the singlet is lower in B2GP-PLYP-D3(BJ), by up to 0.05 eV. The relaxed MoCpMe(CO) is taken as the triplet in every method.", "ωB97M-V": 8.82, "PBE0-D3(BJ)": 8.8, "r²SCAN-D4": 8.83, "B2GP-PLYP-D3(BJ)": 8.79, "CCSD(T)": 8.9}, {"member": "e⁻ + MoCpMe(CO)3 → MoCp(CO)3⁺ + CH3 + 2 e⁻", "ωB97M-V": 9.07, "PBE0-D3(BJ)": 9.22, "r²SCAN-D4": 9.2, "B2GP-PLYP-D3(BJ)": 9.3}], "agreement": {"margin": 0.05, "all methods": {"on_each_member's_sign": {"agree": 3, "disagree": 0}, "on_each_pair's_order": {"agree": 2, "disagree": 0, "too_close_to_tell": 1}}, "PBE0-D3(BJ) against ωB97M-V": {"on_each_member's_sign": {"agree": 3, "disagree": 0}, "on_each_pair's_order": {"agree": 2, "disagree": 0, "too_close_to_tell": 1}, "mean_difference": 0.04, "mean_absolute_difference_as_percent_of_the_mean_size": 0.7, "mean_absolute_difference_in_changes_between_members_as_percent_of_their_mean_size": 58.6}, "r²SCAN-D4 against ωB97M-V": {"on_each_member's_sign": {"agree": 3, "disagree": 0}, "on_each_pair's_order": {"agree": 2, "disagree": 0, "too_close_to_tell": 1}, "mean_difference": 0.0367, "mean_absolute_difference_as_percent_of_the_mean_size": 0.6, "mean_absolute_difference_in_changes_between_members_as_percent_of_their_mean_size": 55.2}, "B2GP-PLYP-D3(BJ) against ωB97M-V": {"on_each_member's_sign": {"agree": 3, "disagree": 0}, "on_each_pair's_order": {"agree": 2, "disagree": 0, "too_close_to_tell": 1}, "mean_difference": 0.07, "mean_absolute_difference_as_percent_of_the_mean_size": 1.0, "mean_absolute_difference_in_changes_between_members_as_percent_of_their_mean_size": 89.7}, "CCSD(T) against ωB97M-V": {"on_each_member's_sign": {"agree": 2, "disagree": 0}, "on_each_pair's_order": {"agree": 0, "disagree": 0, "too_close_to_tell": 1}, "mean_difference": 0.11, "mean_absolute_difference_as_percent_of_the_mean_size": 1.3, "mean_absolute_difference_in_changes_between_members_as_percent_of_their_mean_size": null}}}, {"quantity": "the threshold at 0 K of dissociative attachment, with the electron on what remains, in eV", "methods_and_checks": ["A threshold is the least energy that an electron has to bring for the parts at rest, with no barrier or resonance calculated, and a negative one means that the step gives out energy. Single points in PySCF, in a triple-zeta basis with diffuse functions (quadruple zeta for CCSD(T)), on ωB97X-D3(BJ) structures, with a shared spin–orbit shift and, unless the value is vertical, zero-point energy. A member may never have been made. Each ion has the lowest form that any start reached. Other isomers weren't searched for, and may lie lower. Thresholds of attachment aren't checked against measurements."], "members": [{"member": "e⁻ + MoCpMe → MoCp⁻ + CH3", "ωB97M-V": 2.09, "PBE0-D3(BJ)": 2.02, "r²SCAN-D4": 1.76, "B2GP-PLYP-D3(BJ)": 2.21, "CCSD(T)": 2.03}, {"member": "e⁻ + MoCpMe(CO) → MoCp(CO)⁻ + CH3", "note": "The methods disagree on the spin of MoCpMe(CO): the singlet is lower in B2GP-PLYP-D3(BJ), by up to 0.05 eV. The relaxed MoCpMe(CO) is taken as the triplet in every method. The methods disagree on the spin of MoCp(CO)⁻: the singlet is lower in B2GP-PLYP-D3(BJ), by up to 0.10 eV. The relaxed MoCp(CO)⁻ is taken as the quintet in every method. Its own record has more doubts.", "ωB97M-V": 1.7, "PBE0-D3(BJ)": 1.61, "r²SCAN-D4": 1.47, "B2GP-PLYP-D3(BJ)": 1.67, "CCSD(T)": 1.6}, {"member": "e⁻ + MoCpMe(CO)3 → MoCp(CO)3⁻ + CH3", "ωB97M-V": -0.39, "PBE0-D3(BJ)": -0.63, "r²SCAN-D4": -0.88, "B2GP-PLYP-D3(BJ)": -0.75}], "agreement": {"margin": 0.05, "all methods": {"on_each_member's_sign": {"agree": 3, "disagree": 0}, "on_each_pair's_order": {"agree": 3, "disagree": 0}}, "PBE0-D3(BJ) against ωB97M-V": {"on_each_member's_sign": {"agree": 3, "disagree": 0}, "on_each_pair's_order": {"agree": 3, "disagree": 0}, "mean_difference": -0.133, "mean_absolute_difference_as_percent_of_the_mean_size": 9.6, "mean_absolute_difference_in_changes_between_members_as_percent_of_their_mean_size": 6.9}, "r²SCAN-D4 against ωB97M-V": {"on_each_member's_sign": {"agree": 3, "disagree": 0}, "on_each_pair's_order": {"agree": 3, "disagree": 0}, "mean_difference": -0.35, "mean_absolute_difference_as_percent_of_the_mean_size": 25.1, "mean_absolute_difference_in_changes_between_members_as_percent_of_their_mean_size": 10.5}, "B2GP-PLYP-D3(BJ) against ωB97M-V": {"on_each_member's_sign": {"agree": 3, "disagree": 0}, "on_each_pair's_order": {"agree": 3, "disagree": 0}, "mean_difference": -0.09, "mean_absolute_difference_as_percent_of_the_mean_size": 12.2, "mean_absolute_difference_in_changes_between_members_as_percent_of_their_mean_size": 19.4}, "CCSD(T) against ωB97M-V": {"on_each_member's_sign": {"agree": 2, "disagree": 0}, "on_each_pair's_order": {"agree": 1, "disagree": 0}, "mean_difference": -0.08, "mean_absolute_difference_as_percent_of_the_mean_size": 4.2, "mean_absolute_difference_in_changes_between_members_as_percent_of_their_mean_size": 10.3}}}]}